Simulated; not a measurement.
{"formula": "Mn3Al2Si3O12", "space_group": "Ia-3d", "property": "relaxed structure and ground state", "method": {"name": "PBE+D3", "program": "dft", "in_general": "The crystal is relaxed with density functional theory in a plane-wave PAW code, using PBE+D3, with spin. That is PBE, a GGA functional, with the D3(BJ) correction for dispersion forces. DFT starts from a learned potential's guess (PET-MAD or PET-OMat) where that lies near the starting structure, and from the starting structure too where the guess goes far. A few collinear magnetic orders are tried wherever a moment survives, and the relaxation keeps the starting symmetry unless such an order lowers it. All this is at 0 K, for perfectly ordered crystals, without zero-point energy, spin–orbit coupling or a Hubbard U."}, "caution": "Some of these results are doubtful; see the notes after them.", "values": {"volume_Å3_per_atom": 9.85, "density_g_per_cm3": 4.17, "formation_energy_eV_per_atom": -2.484, "band_gap_eV": 2.49, "least_direct_gap_eV": 2.5, "magnetic_order": "antiferromagnetic", "net_spin_moment_μB_per_formula_unit": 0.0, "largest_atomic_spin_moment_μB": 4.24}, "structure": {"cell": {"a": 11.638}, "sites": [["Mn", "24c", 0.125, 0, 0.25], ["Al", "16a", 0, 0, 0], ["Si", "24d", 0.375, 0, 0.25], ["O", "96h", 0.0346, 0.0483, 0.6522]], "relaxed_in": "PBE+D3", "starting_structure": "a measured one from the Crystallography Open Database", "before_relaxation": {"space_group": "Ia-3d", "cell": {"a": 11.615}, "sites": [["Mn", "24c", 0.125, 0, 0.25], ["Al", "16a", 0, 0, 0], ["Si", "24d", 0.375, 0, 0.25], ["O", "96h", 0.0348, 0.0479, 0.6523]]}}, "measured": ["Measured at 298 K: a = 11.615 Å (Rodehorst et al., American Mineralogist 87, 542, 2002; COD 9002692). The relaxed volume is 0.6% larger. In the measured cell, the relaxed fractional coordinates put every atom within 0.01 Å of its measured place."], "notes_on_the_results": {"notes": ["Relaxed Mn₃Al₂Si₃O₁₂: space group Ia-3d, 80 atoms in the primitive cell, 9.85 Å³ per atom, 4.17 g/cm³", "Neighbours: Mn has 8 O (4 at 2.25 and 4 at 2.40 Å). Al has 6 O at 1.90 Å [AlO₆ octahedron]. Si has 4 O at 1.65 Å [SiO₄ tetrahedron, angles 101 to 114°]. O has 1 Si at 1.65 Å, 1 Al at 1.90 Å (Si–O–Al 133°) and 2 Mn at 2.25 and 2.40 Å. The shortest Mn–Si distance is 2.91 Å, Mn–Al 3.25 Å, Al–Si 3.25 Å, Mn–Mn 3.56 Å and Si–Si 3.56 Å.", "Formation energy: −2.484 eV per atom, from antiferromagnetic γ-Mn (space group I4/mmm, not its usual form), fcc Al (space group Fm-3m), Si (space group Fd-3m) and O₂ molecules.", "D3's coefficients for Mn aren't steady in this crystal. As its lengths go from 85% to 102%, their change moves D3's energy by 66 meV per atom, by the program s-dftd3. In our tests of HSE06+D3, crystals in which it moved by over 8 meV per atom typically came out 2% larger in volume than in r²SCAN+rVV10, and others 3% smaller. So this cell and its energy may be false.", "Magnetism: antiferromagnetic, with no net moment. Spins are opposed in 2/3 of the Mn–Mn pairs at 3.56 Å. The moments within atomic spheres, whose radii are about 0.4 of each atom's shortest bond and so grow with it, are Mn ±4.24; O ±0.05 and 0.00 μB.", "This is the lowest state found from 21 collinear starts. On the structure relaxed from parallel spins, rougher runs with fewer k-points give the states these energies in meV per Mn, by the share of Mn–Mn pairs that are opposed: this order (2/3 at 3.56 Å, 1/3 at 5.44 Å, 2/3 at 5.82 Å and 2/3 at 6.51 Å), −15.4; 2/3 at 3.56 Å, 1/3 at 5.44 Å, all at 5.82 Å and half at 6.51 Å, −15.4; 2/3 at 3.56 Å, 5/12 at 5.44 Å, 2/3 at 5.82 Å and half at 6.51 Å, −14.5; 2/3 at 3.56 Å, 1/3 at 5.44 Å, 2/3 at 5.82 Å and 1/3 at 6.51 Å, −14.4; parallel, 0. With the full k-points, and relaxed only where that promised a gain, this state lies 15.4 meV per Mn below parallel spins. Relaxing this order promised next to no gain, so its structure is the one to which the parallel start relaxed. The list leaves out further states, from −13.9 up.", "By our own fit to the orders' energies, the Mn–Mn pairs at 3.56 Å favour opposed spins, yet this order has 1/3 of them parallel. So a non-collinear order, which this search leaves out, is likely to be lower.", "Band gap (PBE+D3): 2.49 eV, indirect, from N to Γ. The least direct gap is 2.50 eV, at N."], "on_the_method": {"caveats": ["D3's coefficients for Mn aren't steady in this crystal. As its lengths go from 85% to 102%, their change moves D3's energy by 66 meV per atom, by the program s-dftd3. In our tests of HSE06+D3, crystals in which it moved by over 8 meV per atom typically came out 2% larger in volume than in r²SCAN+rVV10, and others 3% smaller. So this cell and its energy may be false.", "D3's coefficients change steeply with this crystal's size, which may have given it a false cell, energy, modulus or magnetic order."]}}, "run_times": {"this_calculation": ["The learned potential PET-OMat, first guess at the structure, which DFT may not use (80 atoms): 19 s on 4 vCPUs (Intel Xeon).", "PBE+D3 single point, 12 runs (spin-polarised): from 11 s (80 atoms, 3×3×3 k-mesh) to 60 s (80 atoms, 4×4×4 k-mesh) on 16 vCPUs, summing to 5.4 min.", "PBE+D3 single point, 14 runs (80 atoms, 2×2×2 k-mesh, spin-polarised, light settings): 24 to 36 s each on 4 vCPUs (AMD EPYC), summing to 7.2 min.", "PBE+D3 relaxation (80 atoms, 3×3×3 k-mesh, spin-polarised, 5 steps): 40 s on 16 vCPUs (Intel Xeon).", "PBE+D3 single point with band energies, 2 runs (80 atoms, 4×4×4 k-mesh, spin-polarised): 70 s (bands at 14 k-points) and 1.7 min (bands at 25 k-points) on 16 vCPUs (AMD EPYC).", "s-dftd3, D3 dispersion energies at several volumes (80 atoms): 2 s on 4 vCPUs (AMD EPYC).", "Together these used 2.9 vCPU-hours."]}}